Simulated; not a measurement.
{"formula": "V3WTe7Se", "space_group": "R3m", "property": "magnetocrystalline anisotropy and orbital moments", "method": {"name": "r²SCAN with spin–orbit coupling, in the projected form, by second variation, summed by tetrahedra", "program": "dft", "known_error": "On 20 ferromagnetic metals in our tests, given their measured structures and orders, it had the measured easy direction for 16 and the anisotropy constant within a factor of two for 10, but another order can reverse its sign. r²SCAN has no unique form for spins that can tilt. On 60 random magnets with small cells, in the DFT code but with smearing, older PAW data and coarser k-meshes, the spin–orbit part in its multicollinear form, which we trust less, differed from the projected form's by a median of 21%, and had the other sign for 6. In the projected form, second variation came within 10% of self-consistent runs for 56 of the 58 of those that had both."}, "notes": ["With so heavy an element, second variation can be a third off a self-consistent result.", "The anisotropy is for 0 K, and includes the dipolar energy. We haven't tested the orbital moments against measurements.", "The remaining notes are on the crystal's structure and ground state.", "Without a U, r²SCAN+rVV10 can turn an insulating sulfide or selenide with moments into a metal, as r²SCAN did GaV₄S₈ in our tests, though most such metals had no gap in HSE06 either.", "r²SCAN+rVV10 can give a metal moments that are too large, or that the real one lacks, and can choose the wrong order."], "caution": "The crystal's structure or ground state is in some doubt; see the notes after the results.", "structure": {"cell": {"a": 3.565, "c": 82.551}, "sites": [["V", "3a", 0, 0, 0], ["V", "3a", 0, 0, 0.2481], ["V", "3a", 0, 0, 0.5042], ["W", "3a", 0, 0, 0.7525], ["Te", "3a", 0, 0, 0.0642], ["Te", "3a", 0, 0, 0.1075], ["Te", "3a", 0, 0, 0.3122], ["Te", "3a", 0, 0, 0.3545], ["Te", "3a", 0, 0, 0.6032], ["Te", "3a", 0, 0, 0.8164], ["Te", "3a", 0, 0, 0.8586], ["Se", "3a", 0, 0, 0.564]], "relaxed_in": "r²SCAN+rVV10", "starting_structure": "a calculated one, made by putting other elements into a structure from the Materials Project or the Crystallography Open Database and relaxing it with the learned potential PET-OMat"}, "values": {"anisotropy_constant_MJ_per_m3": -1.8, "anisotropy_energy_meV_per_magnetic_atom": -1.1, "easy_plane_at_right_angles_to": "c", "direction_is_clear_of_the_k_point_error": true, "orbital_moments_μB": {"spins along c": {"V1": -0.012, "V2": -0.014, "V3": -0.011, "Te3": 0.008, "Te4": 0.008, "Te5": 0.011, "Te6": 0.008, "Te7": 0.008, "Se": 0.002}, "spins along a": {"V1": 0.025, "V2": 0.002, "V3": 0.024, "Te3": 0.014, "Te4": 0.015, "Te5": 0.018, "Te6": 0.014, "Te7": 0.014, "Se": 0.007}}}, "ground_state": {"method": "r²SCAN+rVV10", "program": "dft", "energy_above_hull_meV_per_atom": 125, "magnetic_order": "ferrimagnetic", "kind_of_order_is_decided_in_this_method": false}, "notes_on_the_results": {"notes": ["In the calculated order, spins are parallel out to 7.13 Å, and opposed in all of the V1–V2 pairs at 7.33 Å and in none of the V2–V3 pairs at 7.59 Å. An element's sites are numbered as they come in the structure. The real crystal's pattern can be another.", "Spin–orbit coupling is added to the collinear state by second variation. In r²SCAN the spin moments within atomic spheres are V1 −1.19, V2 1.20, V3 1.18, Te3 0.11, Te4 0.11, Te5 −0.15, Te6 −0.11, Te7 −0.12, Se −0.10 μB.", "The spins lie in the plane at right angles to c. Along c they cost 1.13 meV per magnetic atom more, so K = −1.80 MJ/m³, to within about 0.01 from the k-points and how they are summed.", "In meV per magnetic atom, the energy along a less that along c is made of −1.12 from spin–orbit coupling in second variation with smearing, +0.00 from removing the smearing and −0.02 from the dipolar fields between the atoms (without a sample's shape). Half the change in each element's spin–orbit energy is V −0.15, W −0.01, Te −0.82, Se +0.01. That splits what two elements cause together equally between them, and would add up to the first part if second order were exact.", "Orbital moments are means over a site's atoms, projected on orthogonalised (Löwdin) atomic orbitals, in second variation, and positive where parallel to the atom's spin.", "The dipolar part is summed over the spin density of the run without spin–orbit coupling. It leaves out each atom's field on itself, taking an atom to be all the points that lie nearest to it.", "In its projected form, r²SCAN sees the spin density only along the direction that is being tested, so a tilt of the spins away from that direction has no exchange field.", "The finest k-mesh has 1,352 points. The directions' energies are summed on it by tetrahedra, which have no smearing but converge more slowly with the k-mesh. The density, the spin and orbital moments and the elements' shares have a Gaussian smearing of 0.1 eV. The PAW data and the cutoff, of 495 eV, are the defaults of the DFT code.", "The remaining notes are on the crystal's structure and ground state.", "The magnetic order is undecided, since the lowest states are too close to rank with confidence.", "The V ions lie on a symmetry axis and, by a rough count from the net moment, may have their d level partly filled, and no run started from a Jahn–Teller distortion that alternates from ion to ion. So r²SCAN+rVV10 could have missed a gap that needs such a distortion, or an order of the orbitals or charges."]}, "run_times": {"this_property": ["r²SCAN single point (12 atoms, 169 k-points, spin-polarised): 56 s on 4 vCPUs (Intel Xeon).", "NumPy and SciPy, dipolar sum over the spin density: 11 s on 4 vCPUs (Intel Xeon).", "r²SCAN single point with force-theorem magnetic anisotropy, continued from the converged state, 2 runs (12 atoms, 169 k-points, spin-polarised): 1.8 min and 6.3 min (1,352-point k-mesh for the non-self-consistent bands) on 4 vCPUs (Intel Xeon).", "Together these used 37 vCPU-minutes."]}}